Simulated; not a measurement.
{"formula": "PbAl2Cl8", "space_group": "C2/c", "property": "band gap", "method": {"name": "HSE06, without phonons or spin–orbit coupling, but for the values that name the coupling", "program": "dft", "known_error": "In our tests on ten halides of Tl or Pb, HSE06 without spin–orbit coupling missed the measured gap by 0.3 eV on average, either way."}, "notes": ["HSE06's band edges were sought on its k-mesh, at points where the ground state's bands lie at or near their edges, and where its own levels pointed to a narrower gap. So a place that symmetry doesn't fix is usually taken from those bands, and is only rough.", "The change that spin–orbit coupling makes to the gap is from HSE06 made self-consistent with it.", "In our tests on five halides of Tl or Pb, HSE06's gap with the coupling was 0.4 to 1.0 eV narrower than the measured one.", "Coordinates of k are in the reciprocal axes of the conventional cell."], "caution": "The crystal's structure or ground state is in some doubt; see the notes after the results.", "structure": {"cell": {"a": 16.411, "b": 8.975, "c": 11.045, "beta": 132.28}, "sites": [["Pb", "4e", 0, 0.0351, 0.25], ["Al", "8f", 0.0983, 0.2678, 0.0532], ["Cl", "8f", 0.0676, 0.1732, 0.6205], ["Cl", "8f", 0.1499, 0.2552, 0.2913], ["Cl", "8f", 0.111, 0.4821, -0.0073], ["Cl", "8f", 0.1933, 0.1063, 0.0454]], "relaxed_in": "r²SCAN+rVV10", "starting_structure": "a calculated one from the Alexandria database"}, "values": {"band_gap_eV": 5.33, "gap_type": "direct", "valence_top_at": "near k = (1, 0, −0.25)", "conduction_bottom_at": "near k = (1, 0, −0.25)", "least_direct_gap_eV": 5.33, "band_gap_with_spin_orbit_eV": 4.48, "gap_type_with_spin_orbit": "indirect, but nearly direct", "least_direct_gap_with_spin_orbit_eV": 4.51}, "ground_state": {"method": "r²SCAN+rVV10", "program": "dft", "energy_above_hull_meV_per_atom": 20, "band_gap_eV": 4.6, "band_gap_with_spin_orbit_eV": 3.75, "magnetic_order": "none"}, "notes_on_the_results": {"notes": ["The remaining notes are on the crystal's structure and ground state.", "The crystal's relaxation moved far from the starting structure.", "Started from a learned potential's guess instead, DFT relaxes the crystal into another form, with space group C2/c and 28.29 Å³ per atom, which is 16 meV per atom lower.", "The crystal lies 20 meV per atom above another structure of this formula, one built by analogy with a form of SrAl₂Cl₈, in space group P2/c."]}, "run_times": {"this_property": ["HSE06 single point with band energies (22 atoms, 16 k-points, bands at 5 k-points): 31 s on 32 vCPUs (Intel Xeon).", "HSE06 single point with band energies (22 atoms, 2×2×2 k-mesh, bands at 2 k-points): 19 s on 16 vCPUs (Intel Xeon).", "HSE06+SOC single point with band energies (22 atoms, 2×2×2 k-mesh, bands at 2 k-points): 77 s on 32 vCPUs (Intel Xeon).", "Together these used 63 vCPU-minutes."]}}